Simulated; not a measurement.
{"formula": "SrHfO3", "space_group": "I4/mcm", "property": "vacancy", "of": {"defect": "Sr vacancy", "charge": 0}, "method": {"name": "r²SCAN supercell, relaxed in a fixed cell", "program": "dft", "known_error": "In 25 pure metals the vacancy's energy was 0.3 eV from the measured one on average and up to 1.1 eV off, and five vacancies other than O's in compounds with a gap were 0.2 to 1.1 eV too low; no alloy or metallic compound was checked, and of magnetic compounds only two oxides, whose O vacancies were 0.3 and 0.9 eV too high."}, "notes": ["It is in a supercell of 60 atoms that repeats every 10.0 Å.", "In the compound the chemical potential of Sr is at most its element's, and wherever it is lower, the vacancy costs less by as much.", "Only the neutral defect was calculated, though in a crystal with a gap a charged one may cost less.", "The values leave out spin–orbit coupling.", "The remaining notes are on the crystal's structure and ground state.", "A real form can lie above another if it is made at high pressure or temperature. DFT can also misrank two forms, as r²SCAN puts rutile above anatase, and hcp Co above bcc.", "The gap in r²SCAN is typically 20 to 30% too narrow, by our tests.", "With spin–orbit coupling a gap in r²SCAN is usually too narrow, so it needn't be nearer the real one than the gap without."], "caution": "Some of these results are doubtful; see the notes after them.", "values": {"formation_energy_with_its_atom_put_in_its_element_eV": 9.66, "the_same_with_no_atom_moved_eV": 10.61, "element_as": "fcc Sr (space group Fm-3m, ferromagnetic in r²SCAN, unlike the real metal; the moments lower that metal by about 8 meV per Sr atom)", "change_of_net_moment_muB": 2.0}, "structure": {"cell": {"a": 5.742, "c": 8.295}, "sites": [["Sr", "4b", 0, 0.5, 0.25], ["Hf", "4c", 0, 0, 0], ["O", "4a", 0, 0, 0.25], ["O", "8h", 0.1958, 0.6958, 0]], "relaxed_in": "r²SCAN", "starting_structure": "a calculated one from the Materials Project"}, "ground_state": {"method": "r²SCAN", "program": "dft", "energy_above_hull_meV_per_atom": 7, "magnetic_order": "none"}, "notes_on_the_results": {"notes": ["Relaxing moves the nearest atoms: 8 O by 0.07 to 0.37 Å outwards. The distances that shorten by 0.4 Å or more, to under 3.6 Å, are 2 O–O from 4.06 to 3.59 Å.", "The crystal's gap in r²SCAN is 4.70 eV, and the vacancy leaves 2.0 empty states about 0.1 eV above the valence band.", "Many real oxides, nitrides and halides trap a hole on one or two anions beside a cation's vacancy, and a functional without exact exchange tends to spread it. So such a vacancy's empty levels may lie much deeper in the gap, and nothing here shows that it is a shallow acceptor.", "The vacancy is set against the supercell relaxed without it, which lies 0.12 eV under the undistorted crystal. A learned potential (PET-OMat) gave DFT its first guess. It finds the crystal itself ready to distort, as DFT does, so it didn't look for other minima, and one may be lower. From the undistorted crystal, DFT reached the same energy. Four further starting structures for DFT had a new bond between two of the vacancy's anions. Those gave no clearly lower form. Also relaxed: the same site from a starting structure with bonded anions, 0.30 eV higher (its largest move is O's 1.56 Å and its shortest new contact is O–O at 1.50 Å); the same site from a starting structure with bonded anions, 0.38 eV higher (its largest move is O's 1.20 Å and its shortest new contact is O–O at 1.51 Å); the same site from a starting structure with bonded anions, 0.64 eV higher (its largest move is O's 1.42 Å and its shortest new contact is O–O at 1.50 Å).", "The remaining notes are on the crystal's structure and ground state.", "The crystal lies 7 meV per atom above another structure of this formula, one from the Materials Project in space group Pnma."]}, "run_times": {"this_property": ["The learned potential PET-OMat, relaxations of a supercell with a vacancy (59 atoms, 1 defect position): 45 s on 16 vCPUs (Intel Xeon).", "r²SCAN relaxation in a fixed cell, 9 runs (8 k-points): from 35 s (60 atoms, 5 steps) to 72 s (59 atoms, spin-polarised, 5 steps) on 16 vCPUs (AMD EPYC), summing to 7.3 min.", "r²SCAN single point, 19 runs: from 34 s (59 atoms, 8 k-points, spin-polarised) to 2.0 min (59 atoms, 3×3×3 k-mesh, spin-polarised) on 16 vCPUs (AMD EPYC), summing to 15 min.", "r²SCAN single point, 2 runs (10 atoms): 7 s (48 k-points) and 14 s (162 k-points) on 4 vCPUs (Intel Xeon 6975P-C).", "Together these used 6.2 vCPU-hours.", "Its runs, timed or not, include those on the perfect crystal, but not any shared ones behind its element's energy."]}}